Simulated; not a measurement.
{"formula": "ScPtGa5", "space_group": "P4/mmm", "property": "optical response and colour of a metal", "method": {"name": "r²SCAN", "program": "dft", "known_error": "In our tests on 21 metals, its reflectance near 633 nm missed the measured one by 4 percentage points in the median, but by 19 to 28 in copper, TiN and AuAl₂, and in an earlier test by 38 in VN."}, "notes": ["The spectrum is that of independent particles, without local fields or spin–orbit coupling. The free electrons' damping isn't calculated, but taken as 0.1 eV. The transitions between bands are smeared by 0.1 eV, and their lifetimes, which would smooth peaks and dips, are left out.", "A reflectance is a flat surface's at normal incidence, and the colour is that of its mirror reflection in daylight. They and ε are means over polarisations. The film is free-standing and has that mean ε, and the sunlight is AM1.5G. The sphere is far smaller than the wavelength, and a value for a range is a mean over photon energy. The dip is the lowest clear local minimum from 390 to 750 nm, and its place is only rough.", "The lowest plasmon is taken as the first energy at which ε₁ rises through zero with an ε₂ under 2, or under 5 if that zero is sharp. The strongest peak of energy loss can lie far higher. Over 8 eV ε₁ often grazes zero, so the plasmon can be many eV wide, and another zero could have counted. Its energy hasn't been tested against measurement."], "structure": {"cell": {"a": 4.265, "c": 6.643}, "sites": [["Sc", "1a", 0, 0, 0], ["Pt", "1b", 0, 0, 0.5], ["Ga", "1c", 0.5, 0.5, 0], ["Ga", "4i", 0, 0.5, 0.2879]], "relaxed_in": "r²SCAN", "starting_structure": "a calculated one from the Alexandria database"}, "values": {"unscreened_plasma_energy_of_free_electrons_eV": 5.96, "least_unscreened_plasma_energy_over_polarisations_eV": 4.12, "polarisation_of_plasmon_and_onset": "across c", "lowest_plasmon_eV": 14.77, "interband_onset_eV": null, "reflectance_percent": {"450 nm": 58, "550 nm": 60, "633 nm": 59, "650 nm": 58}, "permittivity_at_633_nm": {"ε1": 0.59, "ε2": 26}, "dip_in_reflectance": {"wavelength_nm": 700, "reflectance_percent": 56}, "interband_ε2": {"0.5 eV": 43, "0.75 eV": 31, "1 eV": 28, "1.25 eV": 24, "1.5 eV": 22, "2 eV": 26, "3 eV": 16, "5 eV": 9.6}, "colour_CIELAB": {"L*": 82, "a*": -2, "b*": 2, "C*": 3}, "sunlight_absorbed_by_an_opaque_piece_percent": 36, "daylight_through_a_10_nm_film_percent": 17, "width_of_hyperbolic_range_eV": 0.0, "absorption_of_a_small_sphere_in_water_um2_per_um3": {"400 to 700 nm": 13, "700 to 1350 nm": 5.2}, "mean_interband_ε2_from_800_to_2500_nm": 28}, "ground_state": {"method": "r²SCAN", "program": "dft", "energy_above_hull_meV_per_atom": 26, "magnetic_order": "none"}, "notes_on_the_results": {"notes": ["The free electrons' plasma energy is 5.96 eV (6.7 across c and 4.1 along c). The plasmon is given for light polarised across c, where the crystal conducts best. With the transitions between bands, the lowest plasmon lies at 14.77 eV, where that polarisation's ε₁ rises through zero and ε₂, with the free electrons' part, is 0.48.", "For light polarised across c, the ε₂ of the transitions between bands is already over 1 at 0.3 eV, the lowest energy that is looked at, so no onset is given. A clear window, in which it stays under 1 just above the plasmon, is looked for only where the plasmon lies under 5 eV.", "At 633 nm, by axis, ε is −4.1 + 25i across c and 10 + 28i along c. Depending on the polarisation, it reflects 60% across c and 55% along c, a contrast of 6 points by the unrounded values.", "The absorption of a small sphere of it in water has no strong, clear peak between 0.5 and 5 eV, but rises to 55 μm² per μm³ by 5 eV. The sphere's plasmon needs ε₁ near −3.5 and a small ε₂.", "From 1.32 eV to 2.40 eV, ε₁ is negative for one polarisation and positive for another, and that is the widest of several such stretches. But to count as hyperbolic it has to be larger in size than ε₂ in both, and no such range is 0.05 eV wide. Within that stretch it comes nearest at 2.08 eV, where ε is −5.8 + 23i across c and 8.5 + 32i along c."]}, "run_times": {"this_property": ["r²SCAN single point with independent-particle optics (7 atoms, 490 k-points, 245-point k-mesh for the optics, 95 bands, k·p interpolation between the k-points): 46 s on 4 vCPUs (AMD EPYC)."]}}